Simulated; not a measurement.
{"material": "amorphous Zn₇₉Sn₂₁ oxide", "nominal_atomic_percent": {"O": 54.75, "Sn": 9.5, "Zn": 35.75}, "how_its_cells_were_made": "The learned potential PET-MAD-S 1.6 cooled 6 melts of about 100 atoms (starting temperature 2900 to 3400 K) at 63 to 220 K/ps, with its pressure corrected to DFT's, to 45% of their starting temperature, and then to 300 K in a few ps. VASP, in r²SCAN+rVV10 without spin, then relaxed each glass's atoms and volume at 0 K. Springs kept the hot anions from pairing. So fast a quench leaves more disorder than a real glass has, and the composition may really crystallise or unmix.", "cell": "Number 6 of 6. One cell's values scatter about the glass's.", "atoms_in_the_cell": {"O": 56, "Sn": 10, "Zn": 36}, "structure": {"method": "A learned potential's quench, last relaxed in r²SCAN+rVV10 by our DFT code.", "cubic_cell_side_angstrom": 10.78, "positions_angstrom": {"O": [[0.94, 3.72, 10.6], [2.87, 6.23, 2.44], [8.58, 0.3, 10.72], [9.44, 5.19, 1.11], [7.25, 0.17, 2.83], [0.86, 4.42, 2.96], [1.25, 6.72, 0.35], [1.43, 1.43, 2.08], [5.4, 8.85, 3.23], [6.22, 8.63, 8.48], [10.59, 5.97, 8.72], [10.32, 7.83, 6.45], [6.3, 2.59, 4.61], [9.36, 8.27, 10.68], [9.33, 2.31, 3.37], [3.29, 3.92, 5.86], [2.07, 8.16, 8.13], [9.4, 5.93, 4.76], [8.9, 9.7, 5.03], [6.56, 0.95, 9.06], [6.73, 7.73, 5.49], [6.04, 5.97, 1.31], [3.5, 4.38, 0.44], [6.57, 2.65, 1.17], [0.84, 10.38, 6.82], [1.33, 10.47, 10.19], [5.34, 5.91, 4.07], [10.55, 3.9, 6.55], [6.48, 4.79, 6.71], [8.25, 3.76, 9.89], [4.47, 6.96, 7.06], [10.25, 10.08, 1.84], [8.39, 6.34, 7.66], [7.66, 4.33, 3.09], [8.7, 1.43, 6.51], [9.09, 9.56, 8.4], [6.25, 5.99, 9.2], [3.85, 3.26, 2.96], [6.1, 10.51, 5.77], [3.33, 8.81, 5.32], [3.76, 10.43, 8.17], [4.65, 3.45, 8.98], [2.66, 5.19, 8.63], [3.45, 1.68, 10.48], [1.53, 6.38, 5.76], [4.3, 0.53, 1.86], [0.07, 7.24, 2.91], [3.3, 0.66, 4.69], [1.87, 2.15, 8.11], [0.74, 9.24, 4.47], [4.98, 1.83, 6.77], [4.08, 7.46, 10.24], [6.7, 9.13, 0.39], [8.08, 8.15, 3.04], [2.62, 9.31, 1.9], [0.89, 2.12, 4.87]], "Sn": [[1.72, 4.96, 1.22], [7.4, 9.98, 9.39], [10.17, 5.8, 6.67], [6.48, 6.94, 7.33], [2.52, 0.33, 0.87], [7.36, 2.24, 2.99], [2.64, 3.32, 9.5], [1.52, 8.47, 6.26], [7.0, 9.5, 4.41], [9.67, 7.95, 4.43]], "Zn": [[4.56, 2.49, 1.26], [1.99, 2.77, 3.4], [3.71, 9.9, 3.57], [7.41, 4.56, 8.43], [4.87, 3.72, 7.08], [4.44, 5.46, 9.68], [1.53, 6.11, 3.88], [6.66, 4.64, 4.77], [4.31, 2.39, 4.77], [4.71, 1.33, 8.72], [1.4, 0.31, 5.05], [0.87, 9.0, 2.55], [10.28, 10.08, 10.46], [4.51, 5.09, 2.51], [6.83, 1.44, 6.37], [1.56, 6.7, 9.21], [7.64, 1.99, 10.33], [4.25, 10.64, 6.29], [6.03, 7.36, 10.65], [3.01, 7.63, 1.01], [3.07, 5.64, 6.75], [7.49, 4.69, 0.98], [9.81, 2.47, 5.4], [10.39, 1.04, 2.52], [10.03, 4.54, 10.04], [1.6, 3.09, 6.46], [6.53, 6.97, 2.9], [4.02, 8.51, 8.52], [8.41, 9.5, 1.5], [9.41, 7.64, 8.82], [9.61, 4.67, 3.09], [5.74, 10.16, 1.67], [9.56, 10.48, 6.75], [1.87, 0.18, 8.37], [10.11, 7.0, 1.06], [4.68, 7.44, 5.06]]}}, "density": {"method": "The volume that VASP's r²SCAN+rVV10 gave after the learned potential's quench.", "known_error": "It was 4% from the measured density (root mean square) in 45 oxide glasses and dense films.", "g_per_cm3": 5.88}, "thermal_conductivity": {"method": "Calculated by the harmonic theory of Allen and Feldman, in r²SCAN+rVV10 without spin, by our plane-wave PAW DFT code. That relaxed the cell's atoms again at its volume, to 0.003 eV/Å, and found its force constants by perturbation theory, at 500 eV and Γ. They were interpolated to 4×4×4 wavevectors, with the long-ranged forces of the Born charges. A mode's diffusivity sums its couplings to the others by the heat flux, and we gave that sum's delta function a Gaussian's standard deviation of 0.93 meV, which is four spacings of the lower half of the modes. The modes have Bose–Einstein statistics, and the structure is frozen at every temperature. Anharmonicity, the long free paths of sound waves, any electrons' heat and a film's interfaces are left out.", "known_error": "It usually reads low, and it failed its check on films. For about 55 bulk oxide glasses at room temperature, it gave a median 0.8 of the measured value, and 0.65 to 1.1 for eight in ten. About a quarter of those were measured as diffusivities, which we multiplied by our own heat capacities. For 19 oxide and nitride films the median was 0.8 too, but that range was 0.5 to 1.6, and it predicted the changes between one laboratory's films no better than assuming none. In–Zn and In–Ga–Zn oxides read 0.45 to 0.75, and no oxide of Hf or Zr could be checked. Other temperatures are nearly unchecked, and the cold values can be much lower still, as Si₃N₄'s was at 100 K.", "at_300_k_w_per_m_k": 0.785, "along_x_y_and_z_at_300_k_w_per_m_k": [0.782, 0.781, 0.791], "by_temperature_w_per_m_k": {"100 K": 0.454, "150 K": 0.589, "200 K": 0.681, "250 K": 0.743, "300 K": 0.785, "400 K": 0.835, "500 K": 0.863, "600 K": 0.878}}, "dielectric_response": {"method": "Perturbation theory in r²SCAN+rVV10 by our DFT code, on a shifted 2×2×2 mesh, with the ions' part from the harmonic modes at Γ. One soft mode can dominate that part in a cell.", "known_error": "These weren't themselves checked against measurements. In 356 oxide cells both constants were a median 2% above those of a method in VASP, whose static constant erred by about 25% against measured oxides. That one was 1.6 to 1.8 times too high for five of nine films with much La or Zr, and only 0.4 to 0.6 of the four highest measured constants, those of Nb₂O₅, SrTa₂O₆, LaLuO₃ and a bismuth borate.", "electronic_dielectric_constant": 4.25, "static_dielectric_constant": 12.7, "mean_born_charges_e": {"O": -2.05, "Sn": 3.81, "Zn": 2.14}}, "notes_on_the_results": {"remarks": ["2 of the 6 melts showed Bragg peaks at first, and ended amorphous only when cooled again, faster."]}, "run_times": ["r²SCAN+rVV10 relaxation, perturbation theory with a field and Allen–Feldman sums in our DFT code (102 atoms): 668 s on 16 vCPUs (AMD EPYC)."]}